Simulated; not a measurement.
{"formula": "K3BN2", "space_group": "R-3c", "property": "relaxed structure and formation energy", "method": {"name": "r²SCAN", "program": "dft", "known_error": "On compounds other than oxides and halides in our tests, it missed measured formation enthalpies by 0.06 eV per atom and volumes by 1.6% on average. Its competing phases and elements may have used any of our builds. Put on one zero, their energies agreed within 0.13 meV per atom in nine of ten, but about one magnetic run in fifty ended in another state."}, "notes": ["A learned potential took the relaxation's first steps, and DFT finished it. No distortion of lower symmetry was looked for, except any that an order of spins or orbitals brings, so the crystal may be unstable against one.", "The hull is built from a list of measured and predicted phases of these elements, in the same method. Most of those were relaxed by a learned potential and then loosely by DFT, which in a few left the potential's cell as it was.", "The formation energy is relative to bcc K, α-rhombohedral B and N₂ molecules.", "The gap in r²SCAN is typically 20 to 30% too narrow, by our tests."], "structure": {"cell": {"a": 7.702, "c": 13.379}, "sites": [["K", "18e", 0.2676, 0, 0.25], ["B", "6b", 0, 0, 0], ["N", "12c", 0, 0, 0.101]], "relaxed_in": "r²SCAN", "before_relaxation": {"source": "a calculated one from the Alexandria database", "space_group": "R-3c", "cell": {"a": 7.803, "c": 13.544}, "sites": [["K", "18e", 0.2689, 0, 0.25], ["B", "6b", 0, 0, 0], ["N", "12c", 0, 0, 0.1005]]}}, "values": {"formation_energy_eV_per_atom": -0.561, "energy_above_hull_meV_per_atom": 0, "cohesive_energy_eV_per_atom": 3.61, "band_gap_eV": 2.27, "gap_is_direct": false, "least_direct_gap_eV": 2.32, "density_g_per_cm3": 2.26, "volume_Å3_per_atom": 19.09, "magnetic_order": "none", "dimensions_of_bonding": 3, "is_polar": false, "nearest_neighbours_Å": {"B–N": 1.35, "K–N": 2.86}, "neighbours": {"K": "4 N (2 at 2.86 and 2 at 2.87 Å) [KN₄ tetrahedron, angles 88 to 120°]", "B": "2 N at 1.35 Å (180° apart)", "N": "1 B at 1.35 Å and 6 K (3 at 2.86 and 3 at 2.87 Å)"}, "shortest_distances_of_other_pairs_Å": {"K–B": 3.06, "K–K": 3.16}, "lowest_mixture_of_other_formulas": [{"formula": "K", "share_of_atoms": 0.417}, {"formula": "BN", "space_group": "P6_3/mmc", "share_of_atoms": 0.333, "formation_energy_eV_per_atom": -1.379, "structure_is_from": "the Materials Project"}, {"formula": "KN2", "space_group": "C2/m", "share_of_atoms": 0.25, "formation_energy_eV_per_atom": -0.21, "structure_is_from": "Alexandria"}], "energy_above_that_mixture_meV_per_atom": -49}, "notes_on_the_results": {"notes": ["Another structure of this formula, one from the Materials Project in space group P2_1/c, lies 5 meV per atom below the crystal, which counts as a tie, and its volume is about 2% larger.", "No moments survive from a start with parallel spins.", "The band gap is indirect, from the zone-boundary point k = (0, 0.5, 1) to Γ. The least direct gap lies at Γ. Here k is in the reciprocal axes of the conventional cell."]}, "run_times": {"relaxation_and_ground_state": ["The learned potential PET-MAD, first guess at the structure, which DFT may not use (12 atoms): 11 s on 4 vCPUs (AMD EPYC).", "r²SCAN single point, 2 runs (12 atoms): 17 s (50 k-points, spin-polarised) and 17 s (175 k-points) on 4 vCPUs (Intel Xeon).", "r²SCAN relaxation (12 atoms, 50 k-points, 6 steps): 17 s on 4 vCPUs (Intel Xeon).", "r²SCAN single point with band energies, 3 runs (12 atoms, 50 k-points): from 9 s (bands at 21 k-points) to 21 s (bands at 50 k-points) on 4 vCPUs (Intel Xeon), summing to 39 s.", "Together these used 6.7 vCPU-minutes."]}}